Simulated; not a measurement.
{"formula": "Nb3Ir5", "space_group": "Cmmm", "property": "orbital make-up of the electronic states", "method": {"name": "r²SCAN, with Löwdin's projections of the states", "program": "our DFT code", "known_error": "In our tests on 61 crystals, our DFT code and VASP agreed within 0.05 eV on a centre and 1 point on a share nine times in ten, but another choice of orbitals often changes a share by 10 to 60% of itself, and typically moves a centre by 0.1 eV, or by 0.3 for an early metal's d and 0.7 for a metal's p."}, "notes": ["Our DFT code projects the states on free atoms' orbitals, made orthogonal by Löwdin's method, and our own script averages over energy, so counts and shares are approximate.", "A shell's centre is the mean energy of the middle 80% of its filled states, over all its element's atoms, and its marks are the means around their 10% and 90% points. Its count includes its share of the bonds, so a formally empty shell has one too.", "Energies are from the Fermi level, and states are counted down to −12 eV, or −17 for Nb 4d. A shell may have gaps between its marks, so its centre is a mean and needn't be a level. Weight in a distant band can pull a mark far out, and the centre too.", "Densities of states are of both spins, and are converged to about 5%, except beside narrow peaks and in dips. Those at the Fermi level are averaged over about 0.1 eV, so beside a steep edge they take in its tail.", "The rest of the states lies in shells that aren't named, such as most elements' outer s, or in no orbital, as between the atoms. Most metals' empty p shells aren't projected on, so their neighbours' counts and shares take in part of that weight.", "These states are calculated without spin–orbit coupling, which would split Ir 5d."], "caution": "The crystal's structure or ground state is in some doubt; see the notes after the results.", "values": {"filled_shells": {"Nb 4d": {"electrons_per_atom": 4.1, "centre_eV": -3.21, "lower_mark_eV": -6.1, "upper_mark_eV": -0.6}, "Ir 5d": {"electrons_per_atom": 7.9, "centre_eV": -3.5, "lower_mark_eV": -5.8, "upper_mark_eV": -1.2}}, "states_at_the_fermi_level_per_eV_per_atom": 0.62, "mean_states_per_eV_per_atom_in_ranges_from_the_fermi_level": {"−1.5 to 0 eV": 0.79, "−0.3 to 0 eV": 0.66, "0 to 0.3 eV": 0.66, "0 to 1.5 eV": 0.72}, "shares_at_the_fermi_level_percent": {"Nb 4d": 48, "Ir 5d": 42, "the rest": 10}, "states_at_the_fermi_level_per_eV_per_atom_of_its_element": {"Nb 4d": 0.79, "Ir 5d": 0.42}}, "structure": {"cell": {"a": 7.781, "b": 8.01, "c": 3.961}, "sites": [["Nb", "2a", 0, 0, 0], ["Nb", "4j", 0, 0.2676, 0.5], ["Ir", "2b", 0.5, 0, 0], ["Ir", "4e", 0.25, 0.25, 0], ["Ir", "4h", 0.2463, 0, 0.5]], "relaxed_in": "r²SCAN", "starting_structure": "a calculated one from the Alexandria database"}, "ground_state": {"method": "r²SCAN", "program": "our DFT code", "energy_above_hull_meV_per_atom": 58, "magnetic_order": "antiferromagnetic", "kind_of_order_is_decided_in_this_method": false}, "notes_on_the_results": {"notes": ["Within 1.5 eV of the Fermi level the density of states, per eV and atom and averaged over about 0.1 eV, is highest (1.16) at the upper end of that range. Within 1.5 eV of the Fermi level it is lowest (0.51) at +0.45 eV.", "The remaining notes are on the crystal's structure and ground state.", "The magnetic order is undecided, since the lowest states are too close to rank with confidence. DFT often gives a metal weak moments that the real one lacks, so this one's may not be real."]}, "run_times": {"this_property": ["Our DFT code, r²SCAN single point with density of states (16 atoms, 252 k-points, 1,224-point k-mesh for the density of states, spin-polarised): 98 s on 16 vCPUs (AMD EPYC)."]}}